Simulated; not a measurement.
{"material": "P4/mmm FePd(001) on P-3m1 HfTe₂(0001)", "family": "joints between two conductors", "design": {"substrate": "HfTe2", "film": "FePd", "fit": 1}, "method": "One abrupt interface between two stoichiometric slabs in vacuum, at 0 K, with the film strained to the substrate. Indices are on the axes of each space group's standard setting. Each crystal was relaxed beforehand in r²SCAN+rVV10 in VASP. The learned potential PET-MAD ranked its faces and endings, and with D3 chose the arrangement, and but for magnetic metals and some other magnets set the film's thinning and inner displacements and each slab's far face, which DFT holds as they are. r²SCAN+rVV10 in our DFT code (PAW, 480 eV, dipole correction) relaxed up to 6 Å on each side of the interface, and the same atoms of each slab alone, for up to three pairs of endings. The values are those of the pair with the highest work of separation less the cost of its two cuts, which is the potential's less what the bare slabs gain in DFT.", "check_against_measurements": {"summary": "The works were compared with published values for 30 pairs. The 6 pairs of solid elements, whose values rest on estimated surface energies, were 0.27 J/m² off (root mean square), but the 24 of a metal on a carbide, nitride or boride, mostly measured as liquid drops and then raised by 28% (the median by which the solid metals' calculated surface energies exceed their liquids' measured surface tensions), were 1.3 J/m² too high on average, and their differences hardly beat predicting none (1.15 against 1.26 J/m²). The work functions of 41 faces, nearly all of elements, were 0.31 eV off, and 0.11 eV too low on average. Works between other compounds, and the distance, are unchecked. About a fifth of the library was added after this comparison: most of its magnets, ordered alloys and semimetals, every crystal of over 24 atoms, and those with Pr, Nd or a noble gas.", "properties": {"work of separation": {"bar": "missed, with an error in a change of 1.18 J/m², against a bar of 0.45 and 1.44 for predicting no change", "least_change_taken_as_resolved": "1.45 J/m²"}, "contact potential": {"bar": "missed, with an error in a change of 0.41 eV, against a bar of 0.30 and 0.82 for predicting no change", "least_change_taken_as_resolved": "0.45 eV"}}}, "warnings": ["r²SCAN often makes a magnetic metal's moments too large, as it may FePd's.", "Nothing tests how far the two crystals would react in time, or whether this interface could be grown. Other faces, endings or oxygen contents can give very different values."], "caution": "Some of these results are doubtful; see the notes after them.", "substrate": {"formula": "HfTe2", "space_group": "P-3m1", "lattice_lengths_A": [3.964, 3.964, 6.768], "face": "(0001)", "cells_in_the_ending": 1, "outer_planes_before_relaxing": "Te, Hf at 1.7 Å", "on_the_relaxed_bare_face": "each element's outermost atom lies at a depth of 0.0 Å for Te and 1.8 Å for Hf", "bare_work_function_eV": 4.88}, "film": {"formula": "FePd", "space_group": "P4/mmm", "lattice_lengths_A": [2.7, 2.7, 3.721], "face": "(001)", "cells_in_the_ending": 1, "outer_planes_before_relaxing": "Pd, Fe at 1.9 Å", "on_the_relaxed_bare_face": "each element's outermost atom lies at a depth of 0.0 Å for Pd and 1.7 Å for Fe", "note": "The lattice lengths are the unstrained crystal's, and the bare levels the strained film's.", "bare_work_function_eV": 4.7}, "fit": "9 cells of FePd(001) on 5 of HfTe₂(0001), with [110] along [11-20], in 68.0 Å² and 102 atoms; the film is strained by +3.8% and −0.1% in the plane and −2.1% along its normal", "values": {"work_of_separation_J_per_m2": 1.19, "shortest_distance_across_A": 2.7, "contact_potential_eV": -0.18}, "standard_errors": {"work_of_separation_J_per_m2": 0.04, "contact_potential_eV": 0.14, "shortest_distance_across_A": 0.06}, "definitions": {"work_of_separation_J_per_m2": "The energy to part the interface into two relaxed slabs, with the film still strained.", "shortest_distance_across_A": "The shortest distance between an atom of the substrate and one of the film.", "contact_potential_eV": "The film's work function less the substrate's, on the bare faces that join.", "standard_errors": "Rough allowances for tied endings, a field in a slab, charge in r²SCAN's bands or a semimetal's gap on the k-mesh. They aren't statistical, and leave out the method's own error."}, "search": ["the learned potential PET-MAD, with D3's dispersion, relaxed 32 placings of 2 pairs of endings, and has a work of separation of 1.17 J/m² for this one", "HfTe₂ ends, before relaxing and in one cell of its face, in Te, Hf at 1.7 Å", "FePd ends, before relaxing and in one cell of its face, in Pd, Fe at 1.9 Å", "the potential has no spin, and was given Cr in place of Fe", "in the search, magnetic FePd kept its bulk's structure throughout"], "other_endings": ["in the same DFT with FePd ending in Fe, Pd at 1.9 Å, which ranks 0.00 J/m² behind: contact potential −0.44 eV and work of separation 1.27 J/m², with a bare work function of 4.44 eV for FePd and Fe–Te nearest across (its joined cell's furthest atom, of Hf, moved 2.88 Å; less sure, for a rearranged joined cell)", "another pair of endings ties with the first, in this ranking or in the potential's alone, so its values could have come first"], "bonding": "shortest distance across 2.70 Å (Pd–Te, the film's atom first); contacts within 1.17 times their covalent radii and 0.7 Å of both atoms' shortest: Pd–Te 13.2 per nm² at 2.70–3.03 Å", "magnetism": ["bulk FePd is ferromagnetic, with 3.2 µB on Fe and 3.5 µB for each formula unit, which came lowest from 6 collinear starts in VASP's r²SCAN before it was relaxed, by 87 meV for each magnetic atom; longer and non-collinear orders weren't tried, and the real crystal's may differ", "in our DFT code's spheres, which differ from VASP's, its magnetic atoms nearest the interface have 3.3 µB on Fe, against 3.3 µB on Fe at the bare face; inside the slab they have 3.3 µB on Fe", "with spins started as in the bulk, the joined cell has 127.2 µB, and its parts 127.7"], "moments_of_the_structures_atoms_bohr_magnetons": [0.0, -0.0, 0.0, 0.0, 0.01, 0.0, 0.0, -0.0, 0.0, 0.0, 0.01, 0.0, 0.0, -0.0, 0.0, 0.0, 0.01, 0.0, 0.0, -0.0, 0.0, 0.0, 0.01, 0.0, 0.0, -0.0, 0.0, 0.0, 0.01, 0.0, 3.31, 0.37, 3.29, 0.38, 3.29, 0.38, 3.31, 0.3, 3.31, 0.37, 3.29, 0.38, 3.29, 0.38, 3.31, 0.3, 3.31, 0.37, 3.29, 0.38, 3.29, 0.38, 3.31, 0.29, 3.31, 0.37, 3.29, 0.38, 3.29, 0.38, 3.31, 0.29, 3.31, 0.37, 3.29, 0.38, 3.28, 0.38, 3.31, 0.29, 3.31, 0.37, 3.29, 0.38, 3.29, 0.38, 3.31, 0.29, 3.31, 0.37, 3.29, 0.38, 3.29, 0.38, 3.32, 0.3, 3.31, 0.37, 3.29, 0.38, 3.29, 0.38, 3.31, 0.28, 3.31, 0.37, 3.29, 0.38, 3.29, 0.38, 3.32, 0.31], "structure": {"cell_A": [[3.964, 0.0, 0.0], [-1.982, 17.165, 0.0], [0.0, 0.0, 40.32]], "symbols": "Te Hf Te Te Hf Te Te Hf Te Te Hf Te Te Hf Te Te Hf Te Te Hf Te Te Hf Te Te Hf Te Te Hf Te Fe Pd Fe Pd Fe Pd Fe Pd Fe Pd Fe Pd Fe Pd Fe Pd Fe Pd Fe Pd Fe Pd Fe Pd Fe Pd Fe Pd Fe Pd Fe Pd Fe Pd Fe Pd Fe Pd Fe Pd Fe Pd Fe Pd Fe Pd Fe Pd Fe Pd Fe Pd Fe Pd Fe Pd Fe Pd Fe Pd Fe Pd Fe Pd Fe Pd Fe Pd Fe Pd Fe Pd", "substrate_atoms": 30, "positions_from_the_learned_potential_A": [[1.98, 1.14, 7.39], [1.98, 17.16, 9.14], [-0.0, 2.29, 10.89], [1.96, 1.15, 14.14], [1.97, 17.13, 15.84], [-0.06, 2.2, 17.69], [-0.0, 4.57, 7.39], [1.98, 3.42, 9.14], [1.98, 5.72, 10.89], [-0.03, 4.58, 14.23], [1.94, 3.38, 15.93], [2.02, 5.67, 17.73], [1.98, 8.01, 7.39], [-0.0, 6.86, 9.14], [-0.0, 9.15, 10.89], [2.0, 8.01, 14.24], [0.03, 6.86, 15.97], [-0.01, 9.19, 17.73], [-0.0, 11.44, 7.39], [1.98, 10.29, 9.14], [1.98, 12.59, 10.89], [-0.01, 11.41, 14.17], [1.97, 10.33, 15.94], [1.95, 12.66, 17.68], [1.98, 14.87, 7.39], [-0.0, 13.72, 9.14], [-0.0, 16.02, 10.89], [1.96, 14.86, 14.11], [-0.02, 13.73, 15.85], [-0.01, 16.01, 17.63], [1.0, 4.54, 32.93], [2.98, 4.54, 31.11], [1.0, 4.54, 29.29], [2.98, 4.54, 27.47], [1.0, 4.54, 25.64], [2.98, 4.54, 23.82], [1.0, 4.54, 22.0], [2.98, 4.54, 20.18], [1.0, 8.35, 32.93], [2.98, 8.35, 31.11], [1.0, 8.35, 29.29], [2.98, 8.35, 27.47], [1.0, 8.35, 25.64], [2.98, 8.35, 23.82], [1.0, 8.35, 22.0], [2.98, 8.35, 20.18], [2.98, 6.45, 32.93], [1.0, 6.45, 31.11], [2.98, 6.45, 29.29], [1.0, 6.45, 27.47], [2.98, 6.45, 25.64], [1.0, 6.45, 23.82], [2.98, 6.45, 22.0], [1.0, 6.45, 20.18], [1.0, 12.17, 32.93], [-0.99, 12.17, 31.11], [1.0, 12.17, 29.29], [-0.99, 12.17, 27.47], [1.0, 12.17, 25.64], [-0.99, 12.17, 23.82], [1.0, 12.17, 22.0], [-0.99, 12.17, 20.18], [-0.99, 10.26, 32.93], [1.0, 10.26, 31.11], [-0.99, 10.26, 29.29], [1.0, 10.26, 27.47], [-0.99, 10.26, 25.64], [1.0, 10.26, 23.82], [-0.99, 10.26, 22.0], [1.0, 10.26, 20.18], [1.0, 15.98, 32.93], [-0.99, 15.98, 31.11], [1.0, 15.98, 29.29], [-0.99, 15.98, 27.47], [1.0, 15.98, 25.64], [-0.99, 15.98, 23.82], [1.0, 15.98, 22.0], [-0.99, 15.98, 20.18], [-0.99, 14.08, 32.93], [1.0, 14.08, 31.11], [-0.99, 14.08, 29.29], [1.0, 14.08, 27.47], [-0.99, 14.08, 25.64], [1.0, 14.08, 23.82], [-0.99, 14.08, 22.0], [1.0, 14.08, 20.18], [2.98, 2.63, 32.93], [1.0, 2.63, 31.11], [2.98, 2.63, 29.29], [1.0, 2.63, 27.47], [2.98, 2.63, 25.64], [1.0, 2.63, 23.82], [2.98, 2.63, 22.0], [1.0, 2.63, 20.18], [1.0, 0.73, 32.93], [2.98, 0.73, 31.11], [1.0, 0.73, 29.29], [2.98, 0.73, 27.47], [1.0, 0.73, 25.64], [2.98, 0.73, 23.82], [1.0, 0.73, 22.0], [2.98, 0.73, 20.18]], "relaxed_positions_A": [[1.98, 1.14, 7.39], [1.98, 17.16, 9.14], [-0.0, 2.29, 10.89], [1.96, 1.14, 14.18], [1.95, 17.15, 15.88], [-0.03, 2.23, 17.71], [-0.0, 4.57, 7.39], [1.98, 3.42, 9.14], [1.98, 5.72, 10.89], [-0.02, 4.57, 14.24], [1.96, 3.41, 15.94], [2.01, 5.69, 17.75], [1.98, 8.01, 7.39], [-0.0, 6.86, 9.14], [-0.0, 9.15, 10.89], [2.0, 7.99, 14.26], [0.02, 6.86, 15.98], [-0.02, 9.17, 17.74], [-0.0, 11.44, 7.39], [1.98, 10.29, 9.14], [1.98, 12.59, 10.89], [-0.01, 11.41, 14.21], [1.97, 10.32, 15.96], [1.98, 12.63, 17.7], [1.98, 14.87, 7.39], [-0.0, 13.72, 9.14], [-0.0, 16.02, 10.89], [1.97, 14.85, 14.16], [-0.01, 13.74, 15.9], [-0.03, 16.02, 17.67], [1.0, 4.54, 32.9], [2.98, 4.54, 31.08], [1.0, 4.54, 29.25], [2.98, 4.54, 27.43], [1.0, 4.54, 25.61], [2.98, 4.54, 23.79], [0.99, 4.54, 21.96], [2.97, 4.55, 20.19], [1.0, 8.35, 32.9], [2.98, 8.35, 31.08], [1.0, 8.35, 29.25], [2.98, 8.35, 27.43], [1.0, 8.35, 25.61], [2.98, 8.35, 23.79], [1.0, 8.36, 21.96], [2.98, 8.36, 20.21], [2.98, 6.45, 32.9], [1.0, 6.45, 31.08], [2.98, 6.45, 29.25], [1.0, 6.45, 27.43], [2.98, 6.45, 25.61], [0.99, 6.45, 23.8], [2.97, 6.44, 21.96], [1.0, 6.45, 20.2], [1.0, 12.17, 32.9], [-0.99, 12.17, 31.08], [1.0, 12.17, 29.25], [-0.99, 12.17, 27.43], [1.0, 12.17, 25.61], [-0.99, 12.17, 23.79], [0.99, 12.17, 21.95], [-1.0, 12.17, 20.21], [-0.99, 10.26, 32.9], [1.0, 10.26, 31.08], [-0.99, 10.26, 29.25], [1.0, 10.26, 27.43], [-0.99, 10.26, 25.61], [1.0, 10.26, 23.79], [-0.97, 10.26, 21.96], [1.0, 10.26, 20.18], [1.0, 15.98, 32.9], [-0.99, 15.98, 31.08], [1.0, 15.98, 29.25], [-0.99, 15.98, 27.43], [1.0, 15.98, 25.61], [-0.98, 15.98, 23.79], [1.0, 15.98, 21.94], [-0.97, 15.98, 20.2], [-0.99, 14.08, 32.9], [1.0, 14.08, 31.08], [-0.99, 14.08, 29.25], [1.0, 14.08, 27.43], [-0.99, 14.08, 25.61], [1.0, 14.08, 23.79], [-0.99, 14.07, 21.95], [1.0, 14.07, 20.16], [2.98, 2.63, 32.9], [1.0, 2.63, 31.08], [2.98, 2.63, 29.25], [1.0, 2.63, 27.43], [2.98, 2.63, 25.61], [1.0, 2.63, 23.79], [2.98, 2.63, 21.95], [0.99, 2.64, 20.2], [1.0, 0.73, 32.9], [2.98, 0.73, 31.08], [1.0, 0.73, 29.25], [2.98, 0.73, 27.43], [1.0, 0.73, 25.61], [2.98, 0.72, 23.79], [1.01, 0.72, 21.95], [2.99, 0.73, 20.17]], "largest_force_eV_per_A": 0.058}, "notes_on_the_results": {"warnings": ["HfTe₂ has few states at its Fermi level, which its faces, strain or doping can therefore move, and it's calculated without spin–orbit coupling. On this k-mesh its slab shows a gap of 0.10 eV, within which that level is unsure, and the standard errors allow half of it."]}, "run_times": ["structure search with the learned potential PET-MAD and D3 (102 atoms): 256 s on 16 vCPUs (AMD EPYC).", "r²SCAN+rVV10 relaxation of a slab in our DFT code, 6 runs (30 to 102 atoms): 27 to 3,961 s each on 16 vCPUs (AMD EPYC, Intel Xeon).", "r²SCAN+rVV10 single point of a slab in our DFT code, 2 runs (102 atoms): 534 to 560 s each on 60 vCPUs (AMD EPYC, Intel Xeon).", "r²SCAN+rVV10 single point of a slab in our DFT code, 3 runs (30 to 72 atoms): 39 to 377 s each on 16 vCPUs (AMD EPYC)."]}